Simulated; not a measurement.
{"formula": "VSbO2F6", "space_group": "P-1", "property": "relaxed structure and formation energy", "method": {"name": "r²SCAN+rVV10", "program": "dft", "known_error": "On layered crystals in our tests, it missed measured formation enthalpies by 0.08 eV per atom and volumes by 1.9% on average; but in 131 F-rich crystals, r²SCAN+rVV10, mostly without a U, made every volume smaller than the measured one, by 6% on average. Its competing phases and elements may have used any of our builds. Put on one zero, their energies agreed within 0.13 meV per atom in nine of ten, but about one magnetic run in fifty ended in another state."}, "notes": ["The values with spin–orbit coupling rest on a further run, with no atom moved. All the others leave it out.", "The hull is built from a list of measured and predicted phases of these elements, in the same method. Most of those were relaxed by a learned potential and then loosely by DFT, which in a few left the potential's cell as it was.", "In our tests the cohesive energies of 22 transition metals missed by 0.4 eV per atom on average, and a compound carries its elements' errors in proportion.", "A label such as O1 counts that element's sites, in the structure's order.", "The formation energy is relative to bcc V, rhombohedral Sb, O₂ molecules and F₂ molecules.", "Our list of phases has no other structure of this formula, so none was compared.", "In our tests on thirteen oxides of pentavalent V, the gap in r²SCAN was from 13% narrower than the measured one to 30% wider, and more often wider."], "caution": "Some of these results are doubtful; see the notes after them.", "structure": {"cell": {"a": 5.611, "b": 6.834, "c": 7.135, "alpha": 93.02, "beta": 69.89, "gamma": 90.18}, "sites": [["V", "2i", 0.1715, 0.2067, 0.2226], ["Sb", "2i", 0.3907, 0.7528, 0.2549], ["O", "2i", 0.1451, 0.9641, 0.2601], ["O", "2i", 0.4543, 0.2215, 0.0411], ["F", "2i", 0.0306, 0.7488, 0.9042], ["F", "2i", 0.166, 0.5658, 0.2039], ["F", "2i", 0.2228, 0.7391, 0.5359], ["F", "2i", 0.2333, 0.3024, 0.4296], ["F", "2i", 0.3898, 0.0537, 0.7089], ["F", "2i", 0.3784, 0.4459, 0.7571]], "relaxed_in": "r²SCAN+rVV10", "before_relaxation": {"source": "a calculated one from the Open Quantum Materials Database", "space_group": "P-1", "cell": {"a": 5.238, "b": 6.583, "c": 6.794, "alpha": 86.47, "beta": 72.9, "gamma": 88.04}, "sites": [["V", "2i", 0.1603, 0.2239, 0.217], ["Sb", "2i", 0.3871, 0.7487, 0.2574], ["O", "2i", 0.1471, 0.9652, 0.1954], ["O", "2i", 0.4614, 0.2868, 0.0442], ["F", "2i", 0.0495, 0.7006, 0.9323], ["F", "2i", 0.1146, 0.5494, 0.2797], ["F", "2i", 0.2232, 0.7865, 0.5483], ["F", "2i", 0.2556, 0.2197, 0.4446], ["F", "2i", 0.3596, 0.049, 0.7635], ["F", "2i", 0.3877, 0.4619, 0.6947]]}}, "values": {"formation_energy_eV_per_atom": -2.554, "energy_above_hull_meV_per_atom": 0, "cohesive_energy_eV_per_atom": 4.43, "band_gap_eV": 3.54, "gap_is_direct": false, "least_direct_gap_eV": 3.56, "density_g_per_cm3": 4.13, "volume_Å3_per_atom": 12.83, "magnetic_order": "none", "formation_energy_with_spin_orbit_eV_per_atom": -2.55, "band_gap_with_spin_orbit_eV": 3.54, "least_direct_gap_with_spin_orbit_eV": 3.56, "dimensions_of_bonding": 2, "is_polar": false, "nearest_neighbours_Å": {"V–O": 1.67, "V–F": 1.71, "Sb–F": 1.86}, "neighbours": {"V": "2 O at 1.67 and 1.69 Å and 4 F (2 at 1.71 to 1.73 and 2 at 2.31 to 2.47 Å)", "Sb": "4 F at 1.86 to 1.91 Å and 2 O at 1.99 and 2.01 Å [SbF₄O₂ octahedron]", "O1 and O2": "1 V at 1.67 to 1.69 Å and 1 Sb at 1.99 to 2.01 Å (V–O–Sb 134 to 141°)", "F1 and F4": "1 V at 1.71 to 1.73 Å", "F2 and F3": "1 Sb at 1.90 to 1.91 Å and 1 V at 2.31 to 2.47 Å (Sb–F–V 129 to 140°)", "F5 and F6": "1 Sb at 1.86 to 1.87 Å"}, "shortest_distances_of_other_pairs_Å": {"V–Sb": 3.39}, "lowest_mixture_of_other_formulas": [{"formula": "SbF5", "space_group": "I4/m", "share_of_atoms": 0.45, "formation_energy_eV_per_atom": -2.438, "structure_is_by_analogy": true}, {"formula": "V2O3F4", "space_group": "C2/c", "share_of_atoms": 0.45, "formation_energy_eV_per_atom": -2.801, "structure_is_from": "our own calculations"}, {"formula": "SbO2F", "space_group": "P2_1/c", "share_of_atoms": 0.1, "formation_energy_eV_per_atom": -1.791, "structure_is_from": "our own calculations"}], "energy_above_that_mixture_meV_per_atom": -18}, "notes_on_the_results": {"notes": ["DFT reaches this structure both by itself and after a learned potential has taken the relaxation's first steps. No distortion of lower symmetry was looked for, except any that an order of spins or orbitals brings, so the crystal may be unstable against one.", "The crystal's relaxation moved far from the starting structure.", "Through its 2 O and 4 F, V shares corners with 4 Sb. Through its 2 O and 4 F, Sb shares corners with 4 V.", "The strongest bonds, judged by their lengths, form layers, and the shortest contact between those is F–F at 2.74 Å.", "No moments survive from a start with parallel spins.", "The band gap is indirect, from a point near k = (−0.26, 0.06, 0.23) to the zone-boundary point k = (0.5, 0.5, 0). The least direct gap lies at a point near k = (0.42, 0.22, −0.08). Here k is in the reciprocal axes of the conventional cell."]}, "run_times": {"relaxation_and_ground_state": ["The learned potential PET-OMat, first guess at the structure, which DFT may not use (20 atoms): 21 s on 4 vCPUs (AMD EPYC).", "r²SCAN+rVV10 single point, 2 runs (20 atoms, spin-polarised): 10 s (48 k-points) and 12 s (36 k-points) on 16 vCPUs (AMD EPYC).", "r²SCAN+rVV10 single point (20 atoms, 24 k-points): 17 s on 4 vCPUs (AMD EPYC).", "r²SCAN+rVV10 relaxation, 5 runs (20 atoms): from 8 s (36 k-points, 2 steps) to 19 s (36 k-points, 11 steps) on 16 vCPUs (AMD EPYC), summing to 68 s.", "r²SCAN+rVV10 single point with band energies, 2 runs (20 atoms, 36 k-points): 10 s (bands at 67 k-points) and 16 s (bands at 156 k-points) on 16 vCPUs (AMD EPYC).", "r²SCAN+rVV10+SOC single point with band energies (20 atoms, 24 k-points, bands at 16 k-points): 19 s on 16 vCPUs (AMD EPYC).", "Together these used 39 vCPU-minutes."]}}